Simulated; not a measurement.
{"formula": "Pb2V2O5(SeO3)2", "space_group": "P-1", "property": "an insulator's band gap by Slater's half-occupation idea, a semilocal stand-in for GW", "method": {"name": "the DFT-1/2 method, starting from the crystal as relaxed in r²SCAN", "program": "VASP 6.6.1; Quantum ESPRESSO 7.5 for the free atoms' tabulated potentials", "run_in": "PBEsol-1/2", "in_general": "Ferreira, Marques and Teles's method (2008) adds to PBEsol the change in an atom's potential on losing half an electron, cut off to give the widest gap. It is self-consistent, without spin–orbit coupling. Against Tran and Blaha's measured gaps (2017), ours average 0.3 eV too wide for 32 semiconductors (at worst 1.0), and too narrow for five wide-gap oxides (0.5), seven wide-gap halides (1.0), and copper(I) oxide and halides (0.9). Quantum ESPRESSO's atomic code gives that change in the potential, and VASP the levels. Our own scripts trim the change, add it to the PAW data, choose the shells and radii, and find the band edges.", "caveats": ["Its base functional and its rule for d shells were kept here partly because the alternatives overshot measured gaps further, and this crystal may have been among those compared."]}, "caution": "Some of these results are doubtful; see the notes after them.", "structure": {"cell": {"a": 6.864, "b": 7.191, "c": 9.865, "alpha": 96.62, "beta": 93.55, "gamma": 95.54}, "sites": [["Pb", "2i", 0.1308, 0.4494, 0.2516], ["Pb", "2i", 0.1761, 0.1435, 0.8937], ["V", "2i", 0.333, 0.9433, 0.2474], ["V", "2i", 0.3403, 0.8387, 0.5507], ["Se", "2i", 0.3347, 0.661, 0.9525], ["Se", "2i", 0.3407, 0.4032, 0.5993], ["O", "2i", 0.119, 0.75, 0.9224], ["O", "2i", 0.1204, 0.7327, 0.532], ["O", "2i", 0.1345, 0.7827, 0.2253], ["O", "2i", 0.23, 0.3945, 0.7458], ["O", "2i", 0.2575, 0.1216, 0.1764], ["O", "2i", 0.2659, 0.471, 0.0364], ["O", "2i", 0.3328, 0.0226, 0.4328], ["O", "2i", 0.3666, 0.9745, 0.7078], ["O", "2i", 0.4472, 0.7008, 0.3709], ["O", "2i", 0.4512, 0.819, 0.0893], ["O", "2i", 0.4609, 0.6306, 0.6261]], "relaxed_in": "r²SCAN", "starting_structure": "a measured one from the Crystallography Open Database"}, "values": {"band_gap_in_PBEsol-1/2_in_eV": 2.5, "excess_of_the_least_direct_gap_over_the_band_gap_in_PBEsol-1/2_in_eV": 0.03}, "notes_on_the_results": {"notes": ["Band gap in PBEsol-1/2, by VASP, on the structure that r²SCAN gave: 2.50 eV, indirect, from a point near k = (0.28, 0.15, −0.48) to a point near k = (−0.37, 0.4, 0.37). The least direct gap is 2.53 eV, at a point near k = (0.47, 0.28, −0.53). Here k is in the reciprocal axes of the conventional cell.", "In plain PBEsol, the valence top's projection on the atoms' orbitals is 73% O p. Half an electron was taken from O 2p.", "The radius was scanned on a coarser k-mesh, where plain PBEsol gives a gap of 2.41 eV. With O 2p's potential cut off at 0.90, 1.06 and 1.24 Å, the gap is 2.50, 2.50 and 2.49 eV, so 0.98 Å was taken, at the peak of a curve through those.", "With the correction, Pb 6s holds 16% of the top on that mesh, short of the quarter from which a shell is corrected. Correcting it too would give 2.66 eV there, in place of 2.51. That threshold is only a convention, and a like crystal may fall on its other side.", "With the correction, the projection is 68% O p and 12% Pb s at the valence top, and 81% V d and 17% O p at the conduction bottom.", "Band gap in r²SCAN itself, by our DFT code in the ground state: 2.65 eV, indirect, from a point near k = (0.34, 0.11, −0.43) to a point near k = (−0.44, 0.37, 0.36)."]}, "run_times": {"this_calculation": ["VASP, PBEsol-1/2 ground state and band-edge search, with the coarser runs that choose the correction (34 atoms, 24 k-points): 2.1 h on 16 vCPUs (AMD EPYC)."]}}